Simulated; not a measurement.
{"formula": "InCrCl6", "space_group": "C2", "property": "altermagnetism and spin splitting", "method": {"name": "r²SCAN+U+rVV10 (U = 1 eV on Cr)", "program": "dft", "known_error": "Its classing of a given order agreed with a second analysis for all 137 antiferromagnets in our tests, so it is as sure as the calculated order and structure."}, "notes": ["These values belong to the calculated collinear order, which may well not be the real one, and another order would have others.", "The remaining notes are on the crystal's structure and ground state.", "In our tests on five chlorides and bromides, the gap in r²SCAN with a U was up to 1.5 eV too narrow.", "r²SCAN+U+rVV10 can choose the wrong magnetic order, or give one to a crystal that really has none."], "values": {"is_altermagnet": false, "largest_spin_moment_within_a_sphere_μB": 2.74}, "structure": {"cell": {"a": 6.217, "b": 10.75, "c": 6.172, "beta": 109.23}, "sites": [["In", "2a", 0, 0, 0], ["Cr", "2a", 0, 0.6671, 0], ["Cl", "4c", 0.2234, 0.8236, 0.2393], ["Cl", "4c", 0.2325, 0.663, 0.7657], ["Cl", "4c", 0.2379, 0.5148, 0.2372]], "relaxed_in": "r²SCAN+U+rVV10 (U = 1 eV on Cr)", "starting_structure": "a calculated one from the Open Quantum Materials Database"}, "ground_state": {"method": "r²SCAN+U+rVV10", "program": "dft", "energy_above_hull_meV_per_atom": 7, "magnetic_order": "antiferromagnetic"}, "notes_on_the_results": {"notes": ["In the calculated order, spins are parallel out to 6.17 Å, and opposed in 2/3 of the Cr–Cr pairs at 6.21 Å and in all at 7.17 Å. The real crystal's pattern can be another.", "It isn't an altermagnet, since a translation takes one spin's atoms to the other's, which makes the two spins' bands the same at every k-point. None of the orders that were searched is one."]}}